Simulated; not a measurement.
{"formula": "HfTeS", "space_group": "C2/m", "property": "electric field gradients and quadrupole couplings", "method": {"name": "r²SCAN+rVV10", "program": "dft", "known_error": "In our tests on 74 crystals, 83 quadrupole couplings of various elements lay typically 10% from the measured ones, and within 25% four times in five, though small ones can be far off."}, "notes": ["The gradients are for atoms at rest. Vzz is the tensor's principal value of largest size. A coupling is the size of eQVzz/h, for the isotope's tabulated quadrupole moment Q (Stone, IAEA, INDC(NDS)-0833, 2021). A site's number counts its element's sites in the structure's order.", "Spin–orbit coupling is left out, which can move the gradients at and beside Hf and Te. In our tests it moved some heavy elements' by next to nothing, and Bi's in Bi₂Se₃ by over half."], "caution": "Some of these results are doubtful; see the notes after them.", "values": {"sites": {"Hf1": {"Vzz_1e21_V_per_m2": 9.24, "asymmetry": 0.49, "isotope": "177Hf", "quadrupole_coupling_size_MHz": 753, "highest_NQR_line_MHz": 157}, "Hf2": {"Vzz_1e21_V_per_m2": 12.1, "asymmetry": 0.84, "isotope": "177Hf", "quadrupole_coupling_size_MHz": 985, "highest_NQR_line_MHz": 195}, "Te": {"Vzz_1e21_V_per_m2": -4.18, "asymmetry": 0.69}, "S": {"Vzz_1e21_V_per_m2": -1.48, "asymmetry": 0.56, "Vzz_axis": "at 76° to its shortest bond (to Hf)", "isotope": "33S", "quadrupole_coupling_size_MHz": 2.48, "highest_NQR_line_MHz": 1.3}}}, "structure": {"cell": {"a": 13.658, "b": 3.761, "c": 6.542, "beta": 91.89}, "sites": [["Hf", "2a", 0, 0, 0], ["Hf", "2d", 0, 0.5, 0.5], ["Te", "4i", 0.1376, 0, 0.3436], ["S", "4i", 0.4023, 0, 0.1625]], "relaxed_in": "r²SCAN+rVV10", "starting_structure": "a calculated one from the Alexandria database"}, "ground_state": {"method": "r²SCAN+rVV10", "program": "dft", "energy_above_hull_meV_per_atom": 36, "magnetic_order": "none"}, "notes_on_the_results": {"notes": ["By Löwdin's projections, S's p orbital along the axis of Vzz holds 1.58 electrons, and the two across it 1.54 each on average. These counts move charge from anions to cations, so they compare only between sites with like neighbours, and to about 0.03 electron. In our tests an imbalance of under 0.2 electron followed the gradient poorly.", "At Hf1, Hf2 and Te, a coarser mesh of k-points may change the gradient by up to a quarter, or by 0.04 × 10²¹ V/m² where it is small.", "Where the asymmetry is near 1, Vzz's sign and axis say little.", "The remaining notes are on the crystal's structure and ground state.", "Another structure of this formula, one from the Materials Project in space group P3m1, lies 16 meV per atom below the crystal."]}, "run_times": {"this_property": ["r²SCAN+rVV10 single point with electric field gradients, 2 runs (6 atoms): 10 s (1,250 k-points) and 21 s (2,520 k-points) on 16 vCPUs (AMD EPYC).", "r²SCAN+rVV10 single point (6 atoms, 600 k-points): 19 s on 16 vCPUs (Intel Xeon).", "Together these used 13 vCPU-minutes."]}}